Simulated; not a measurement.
{"formula": "C12H14ClNO2S", "space_group": "P-1", "property": "electric field gradients and quadrupole couplings", "method": {"name": "r²SCAN+rVV10", "program": "dft", "known_error": "In our tests on 74 crystals, 83 quadrupole couplings of various elements lay typically 10% from the measured ones, and within 25% four times in five, though small ones can be far off."}, "notes": ["The gradients are for atoms at rest. Vzz is the tensor's principal value of largest size. A coupling is the size of eQVzz/h, for the isotope's tabulated quadrupole moment Q (Stone, IAEA, INDC(NDS)-0833, 2021). A site's number counts its element's sites in the structure's order.", "Our tests had no ²H, and no ¹⁴N in a molecule. Where water or a CH₃, NH₃ or NH₄ group turns, a measured coupling is an average, and can be far smaller.", "The remaining notes are on the crystal's structure and ground state.", "In a crystal of molecules, the gap in r²SCAN+rVV10 was typically 35 to 45% narrower than by G₀W₀ in our tests."], "caution": "Some of these results are doubtful; see the notes after them.", "values": {"sites": {"C1": {"Vzz_1e21_V_per_m2": 2.36, "asymmetry": 0.31}, "C2": {"Vzz_1e21_V_per_m2": 2.41, "asymmetry": 0.38}, "C3": {"Vzz_1e21_V_per_m2": 5.29, "asymmetry": 0.13}, "C4": {"Vzz_1e21_V_per_m2": 3.48, "asymmetry": 0.06}, "C5": {"Vzz_1e21_V_per_m2": -3.81, "asymmetry": 0.61}, "C6": {"Vzz_1e21_V_per_m2": 3.27, "asymmetry": 0.02}, "C7": {"Vzz_1e21_V_per_m2": -2.32, "asymmetry": 0.91}, "C8": {"Vzz_1e21_V_per_m2": 3.7, "asymmetry": 0.41}, "C9": {"Vzz_1e21_V_per_m2": 0.71, "asymmetry": 0.62}, "C10": {"Vzz_1e21_V_per_m2": 2.79, "asymmetry": 0.34}, "C11": {"Vzz_1e21_V_per_m2": 2.69, "asymmetry": 0.34}, "C12": {"Vzz_1e21_V_per_m2": 0.82, "asymmetry": 0.13}, "H1": {"Vzz_1e21_V_per_m2": 2.87, "asymmetry": 0.07, "isotope": "2H", "quadrupole_coupling_size_MHz": 0.198, "highest_NQR_line_MHz": 0.152}, "H2": {"Vzz_1e21_V_per_m2": 2.79, "asymmetry": 0.03, "isotope": "2H", "quadrupole_coupling_size_MHz": 0.193, "highest_NQR_line_MHz": 0.146}, "H3": {"Vzz_1e21_V_per_m2": 2.71, "asymmetry": 0.08, "isotope": "2H", "quadrupole_coupling_size_MHz": 0.187, "highest_NQR_line_MHz": 0.144}, "H4": {"Vzz_1e21_V_per_m2": 2.88, "asymmetry": 0.04, "isotope": "2H", "quadrupole_coupling_size_MHz": 0.199, "highest_NQR_line_MHz": 0.151}, "H5": {"Vzz_1e21_V_per_m2": 2.71, "asymmetry": 0.1, "isotope": "2H", "quadrupole_coupling_size_MHz": 0.187, "highest_NQR_line_MHz": 0.145}, "H6": {"Vzz_1e21_V_per_m2": 2.8, "asymmetry": 0.03, "isotope": "2H", "quadrupole_coupling_size_MHz": 0.194, "highest_NQR_line_MHz": 0.147}, "H7": {"Vzz_1e21_V_per_m2": 2.84, "asymmetry": 0.04, "isotope": "2H", "quadrupole_coupling_size_MHz": 0.196, "highest_NQR_line_MHz": 0.149}, "H8": {"Vzz_1e21_V_per_m2": 2.8, "asymmetry": 0.04, "isotope": "2H", "quadrupole_coupling_size_MHz": 0.193, "highest_NQR_line_MHz": 0.147}, "H9": {"Vzz_1e21_V_per_m2": 2.82, "asymmetry": 0.03, "isotope": "2H", "quadrupole_coupling_size_MHz": 0.195, "highest_NQR_line_MHz": 0.148}, "H10": {"Vzz_1e21_V_per_m2": 2.82, "asymmetry": 0.02, "isotope": "2H", "quadrupole_coupling_size_MHz": 0.195, "highest_NQR_line_MHz": 0.147}, "H11": {"Vzz_1e21_V_per_m2": 2.77, "asymmetry": 0.07, "isotope": "2H", "quadrupole_coupling_size_MHz": 0.191, "highest_NQR_line_MHz": 0.147}, "H12": {"Vzz_1e21_V_per_m2": 2.79, "asymmetry": 0.03, "isotope": "2H", "quadrupole_coupling_size_MHz": 0.193, "highest_NQR_line_MHz": 0.146}, "H13": {"Vzz_1e21_V_per_m2": 2.81, "asymmetry": 0.02, "isotope": "2H", "quadrupole_coupling_size_MHz": 0.194, "highest_NQR_line_MHz": 0.147}, "H14": {"Vzz_1e21_V_per_m2": 2.7, "asymmetry": 0.04, "isotope": "2H", "quadrupole_coupling_size_MHz": 0.187, "highest_NQR_line_MHz": 0.142}, "O1": {"Vzz_1e21_V_per_m2": 16.2, "asymmetry": 0.34, "isotope": "17O", "quadrupole_coupling_size_MHz": 10.1, "highest_NQR_line_MHz": 2.95}, "O2": {"Vzz_1e21_V_per_m2": -15.3, "asymmetry": 0.0, "isotope": "17O", "quadrupole_coupling_size_MHz": 9.48, "highest_NQR_line_MHz": 2.84}, "N": {"Vzz_1e21_V_per_m2": -7.08, "asymmetry": 0.53, "isotope": "14N", "quadrupole_coupling_size_MHz": 3.5, "highest_NQR_line_MHz": 3.09}, "S": {"Vzz_1e21_V_per_m2": 19.6, "asymmetry": 0.97, "isotope": "33S", "quadrupole_coupling_size_MHz": 32.9, "highest_NQR_line_MHz": 18.8}, "Cl": {"Vzz_1e21_V_per_m2": 34.1, "asymmetry": 0.11, "Vzz_axis": "towards a neighbouring C", "isotope": "35Cl", "quadrupole_coupling_size_MHz": 67.3, "highest_NQR_line_MHz": 33.7}}}, "structure": {"cell": {"a": 7.757, "b": 9.328, "c": 9.834, "alpha": 69.26, "beta": 75.26, "gamma": 69.88}, "sites": [["C", "2i", 0.0428, 0.0876, 0.1965], ["C", "2i", 0.0476, 0.2019, 0.3805], ["C", "2i", 0.1261, 0.641, 0.176], ["C", "2i", 0.138, 0.7946, 0.5649], ["C", "2i", 0.1434, 0.9037, 0.7488], ["C", "2i", 0.1373, 0.1416, 0.2614], ["C", "2i", 0.1447, 0.3449, 0.642], ["C", "2i", 0.1524, 0.2635, 0.4436], ["C", "2i", 0.2028, 0.5599, 0.0569], ["C", "2i", 0.2356, 0.8462, 0.6298], ["C", "2i", 0.3993, 0.4072, 0.7505], ["C", "2i", 0.4493, 0.2566, 0.877], ["H", "2i", 0.1102, 0.0415, 0.1036], ["H", "2i", 0.1076, 0.6049, 0.9767], ["H", "2i", 0.11, 0.7695, 0.1351], ["H", "2i", 0.2061, 0.7492, 0.4718], ["H", "2i", 0.2083, 0.588, 0.2655], ["H", "2i", 0.2262, 0.4312, 0.1043], ["H", "2i", 0.2823, 0.1372, 0.2214], ["H", "2i", 0.2755, 0.4954, 0.7822], ["H", "2i", 0.3347, 0.5838, -0.0011], ["H", "2i", 0.3334, 0.2042, 0.923], ["H", "2i", 0.381, 0.8397, 0.5907], ["H", "2i", 0.4303, 0.8324, 0.1593], ["H", "2i", 0.4831, 0.2836, 0.9648], ["H", "2i", 0.4886, 0.5355, 0.2935], ["O", "2i", 0.0584, 0.3806, 0.7653], ["O", "2i", 0.3062, 0.2814, 0.3804], ["N", "2i", 0.0622, 0.2992, 0.5723], ["S", "2i", 0.3691, 0.3677, 0.5907], ["Cl", "2i", 0.2658, 0.9645, 0.8336]], "relaxed_in": "r²SCAN+rVV10", "starting_structure": "a measured one from the Crystallography Open Database"}, "ground_state": {"method": "r²SCAN+rVV10", "program": "dft", "energy_above_hull_meV_per_atom": 219, "magnetic_order": "none"}, "notes_on_the_results": {"notes": ["By Löwdin's projections, Cl's p orbital along the axis of Vzz holds 1.29 electrons, and the two across it 1.93 each on average. These counts move charge from anions to cations, so they compare only between sites with like neighbours, and to about 0.03 electron. In our tests such counts followed large changes of a gradient, but not always those of about 10%.", "Where the asymmetry is near 1, Vzz's sign and axis say little."]}, "run_times": {"this_property": ["r²SCAN+rVV10 single point with electric field gradients (62 atoms, 60 k-points): 23 s on 16 vCPUs (AMD EPYC).", "r²SCAN+rVV10 single point (62 atoms, 60 k-points): 36 s on 16 vCPUs (AMD EPYC).", "Together these used 16 vCPU-minutes."]}}